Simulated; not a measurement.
{"formula": "Cu2HgGeS4", "space_group": "I-42m", "property": "point defect", "of": {"defect": "La on Hg's site"}, "method": {"name": "r²SCAN supercell at one k-point, searched from several starting structures in PBEsol, corrected for its size, and set against HSE06's band edges", "program": "VASP 6.6.1, with our DFT code for the band edges and the permittivity, and pydefect 0.10.1 for the correction", "known_error": "Twenty donors' levels were 0.15 eV from measured ones on average, but the seven deeper than 0.1 eV were 0.4 off and the worst 1.4; formation energies were 0.5 eV off for Schottky and Frenkel pairs, nearly all in halides, and a like calculation of neutral oxygen vacancies was 0.8 eV off."}, "notes": ["Where La has a partly filled d or f shell, its levels are less sure, since r²SCAN misplaces such a shell.", "A DX centre isn't ruled out, since the search has missed that deep state of charge −1 in other such donors. Only the nearest neighbours are listed, so longer bonds may be left out.", "The remaining notes are on the crystal's structure and ground state.", "The ground state's two gaps alone don't show whether spin–orbit coupling has inverted the bands.", "r²SCAN puts Cu's and Ag's filled d levels too high, so such a compound's gap is typically 0.6 to 1.1 eV too narrow, and can close."], "caution": "Some of these results are doubtful; see the notes after them.", "structure": {"cell": {"a": 5.507, "c": 10.492}, "sites": [["Cu", "4d", 0, 0.5, 0.25], ["Hg", "2a", 0, 0, 0], ["Ge", "2b", 0, 0, 0.5], ["S", "8i", 0.2251, 0.2251, 0.365]], "relaxed_in": "r²SCAN", "starting_structure": "a measured one from the Crystallography Open Database"}, "values": {"host_band_gap_eV": 1.08, "stable_charges": [1, 0], "transition_levels": [{"charges": "+1/0", "above_valence_band_eV": 1.08, "below_conduction_band_eV": 0.01, "kind": "shallow donor"}], "formation_energy_with_fermi_level_at_valence_band_top_eV": {"+1": 0.94, "0": 2.02, "-1": 3.7}, "formation_energy_with_fermi_level_in_mid_gap_eV": 1.49, "growth_for_these_energies": {"favours_the_defect": "most", "chemical_potentials_from_elements_at_0_K_eV": {"La": -5.87, "Hg": 0.0}, "in_equilibrium_with": ["elemental Hg", "solid GeS₂ from the Materials Project", "solid Cu₅Ge₂S₇ (structure by analogy)", "solid La₃CuGeS₇ from the Materials Project"]}}, "ground_state": {"method": "r²SCAN", "program": "our DFT code", "energy_above_hull_meV_per_atom": 0, "magnetic_order": "none"}, "notes_on_the_results": {"notes": ["Charges from +1 to −1 were calculated, in a supercell of 48 atoms whose images lie 10.2 Å apart. There, at one mean-value k-point, away from Γ, VASP relaxed ten defect structures with PBEsol, and then, with r²SCAN, the best at each charge that the defect held. A relaxation stops, often at its first step in the second functional, once it is predicted to gain under 4 meV more in the first or 8 meV in the second, and that gain is counted. One that runs out of steps may have up to 50 meV left. The size correction (after Kumagai and Oba) uses a static permittivity of 12.3 to 15.0 by axis, from our DFT code's perturbation theory with r²SCAN. That functional gives this crystal a direct gap of only 0.31 eV, so the permittivity is a rough one, from a coarse k-mesh that avoids the points of high symmetry.", "Aligned by the mean electrostatic potential, HSE06's valence-band top lies 0.62 eV below r²SCAN's, and its conduction-band bottom 0.14 eV above r²SCAN's, whose gap is 0.33 eV with the supercell's settings. These values leave out spin–orbit coupling, which narrows the ground state's gap by 0.03 eV. Unless it is said below, a deep level stays put while those edges move, so its depth changes by that edge's shift.", "The level (+1/0) is shallow: no deeper state of its electron was found by a search that began in PBEsol, and a hydrogen-like model with a calculated band mass of 0.12 free-electron masses binds it by under 0.01 eV. No negative state was found to be stable in the gap (though the crossing (+1/−1) lies only 0.29 eV inside the conduction band).", "At a charge of +1, it has 4 S at 2.74 to 2.79 Å, where Hg had 4 S at 2.57 Å, and lies 0.3 Å off the site.", "At a charge of −1 it or the atoms near it can rearrange, but the best such structure that was found misses being stable by 0.59 eV where it comes nearest: it has 5 S at 2.76 to 2.90 Å, where Hg had 4 S at 2.57 Å, and one S atom has moved 1.1 Å towards the defect's site."]}, "run_times": {"this_property": ["Our DFT code, HSE06 single point with band energies (8 atoms, 5×5×5 k-mesh, bands at 2 k-points): 45 s on 16 vCPUs (AMD EPYC).", "Our DFT code, r²SCAN single point with band energies (8 atoms, 147 k-points, bands at 4 k-points): 6 s on 4 vCPUs (AMD EPYC).", "Our DFT code, r²SCAN DFPT permittivity and Born charges with their ground state (8 atoms, 75 k-points): 5.3 min on 4 vCPUs (AMD EPYC).", "Our DFT code, r²SCAN DFPT Γ-point phonons with their ground state (8 atoms, 75 k-points): 6.4 min on 16 vCPUs (AMD EPYC).", "pydefect, finite-size charge corrections, 13 runs: 2 s each on 4 vCPUs (Intel Xeon), summing to 26 s.", "Its runs, timed or not, include those on the perfect crystal, and any on an element, but not those behind its hull of competing phases."]}}